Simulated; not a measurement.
{"formula": "Ca2Rh3IrSi4", "space_group": "P-4m2", "property": "optical response and colour of a metal", "method": {"name": "r²SCAN", "program": "dft", "known_error": "In our tests on 21 metals, its reflectance near 633 nm missed the measured one by 4 percentage points in the median, but by 19 to 28 in copper, TiN and AuAl₂, and in an earlier test by 38 in VN."}, "notes": ["The spectrum is that of independent particles, without local fields or spin–orbit coupling. The free electrons' damping isn't calculated, but taken as 0.1 eV. The transitions between bands are smeared by 0.1 eV, and their lifetimes, which would smooth peaks and dips, are left out.", "A reflectance is a flat surface's at normal incidence, and the colour is that of its mirror reflection in daylight. They and ε are means over polarisations. The film is free-standing and has that mean ε, and the sunlight is AM1.5G. The sphere is far smaller than the wavelength, and a value for a range is a mean over photon energy.", "The lowest plasmon is taken as the first energy at which ε₁ rises through zero with an ε₂ under 2, or under 5 if that zero is sharp. The strongest peak of energy loss can lie far higher. Over 8 eV ε₁ often grazes zero, so the plasmon can be many eV wide, and another zero could have counted. Its energy hasn't been tested against measurement."], "structure": {"cell": {"a": 4.101, "c": 9.887}, "sites": [["Ca", "2g", 0, 0.5, 0.2516], ["Rh", "1a", 0, 0, 0], ["Rh", "2g", 0, 0.5, 0.6275], ["Ir", "1b", 0.5, 0.5, 0], ["Si", "1c", 0.5, 0.5, 0.5], ["Si", "1d", 0, 0, 0.5], ["Si", "2g", 0, 0.5, 0.8745]], "relaxed_in": "r²SCAN", "starting_structure": "a calculated one from the Alexandria database"}, "values": {"unscreened_plasma_energy_of_free_electrons_eV": 4.3, "least_unscreened_plasma_energy_over_polarisations_eV": 2.57, "polarisation_of_plasmon_and_onset": "across c", "lowest_plasmon_eV": 18.06, "interband_onset_eV": null, "reflectance_percent": {"450 nm": 46, "550 nm": 57, "633 nm": 60, "650 nm": 60}, "permittivity_at_633_nm": {"ε1": -6.3, "ε2": 14}, "interband_ε2": {"0.5 eV": 67, "0.75 eV": 49, "1 eV": 38, "1.25 eV": 35, "1.5 eV": 20, "2 eV": 13, "3 eV": 9.4, "5 eV": 5.5}, "plasmonic_quality_−ε1/ε2_at_633_nm": 0.46, "colour_CIELAB": {"L*": 80, "a*": 1, "b*": 11, "C*": 11}, "sunlight_absorbed_by_an_opaque_piece_percent": 38, "daylight_through_a_10_nm_film_percent": 35, "width_of_hyperbolic_range_eV": 0.0, "absorption_of_a_small_sphere_in_water_um2_per_um3": {"400 to 700 nm": 23, "700 to 1350 nm": 5.5}, "mean_interband_ε2_from_800_to_2500_nm": 40}, "ground_state": {"method": "r²SCAN", "program": "dft", "energy_above_hull_meV_per_atom": 82, "magnetic_order": "none"}, "notes_on_the_results": {"notes": ["The free electrons' plasma energy is 4.30 eV (4.9 across c and 2.6 along c). The plasmon is given for light polarised across c, where the crystal conducts best. That polarisation's ε₁ first rises through zero at 4.32 eV, but with an ε₂ of 5.5 that is too damped to count as a plasmon. The lowest zero that is sharp, or has little loss, is the plasmon at 18.06 eV.", "For light polarised across c, the ε₂ of the transitions between bands is already over 1 at 0.3 eV, the lowest energy that is looked at, so no onset is given. A clear window, in which it stays under 1 just above the plasmon, is looked for only where the plasmon lies under 5 eV.", "At 633 nm, by axis, ε is −2.0 + 15i across c and −15 + 11i along c. Depending on the polarisation, it reflects 52% across c and 76% along c, a contrast of 24 points.", "The absorption of a small sphere of it in water has no strong, clear peak between 0.5 and 5 eV, but rises to 52 μm² per μm³ by 5 eV. The sphere's plasmon needs ε₁ near −3.5 and a small ε₂.", "From 0.3 eV, the lowest energy that is looked at, to 1.11 eV, ε₁ is negative for one polarisation and positive for another, and that is the widest of several such stretches. But to count as hyperbolic it has to be larger in size than ε₂ in both, and no such range is 0.05 eV wide. Within that stretch it comes nearest at 0.84 eV, where ε is −35 + 41i across c and 13 + 61i along c."]}, "run_times": {"this_property": ["r²SCAN single point with independent-particle optics (10 atoms, 384 k-points, 192-point k-mesh for the optics, 136 bands, k·p interpolation between the k-points): 85 s on 4 vCPUs (Intel Xeon)."]}}